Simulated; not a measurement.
{"formula": "Ta4C3N", "space_group": "Pm-3m", "property": "barrier to an atom's migration", "of": {"atom": "N", "mechanism": "interstitial", "path": "the easiest"}, "method": {"name": "r²SCAN in a supercell, on paths from nudged elastic bands in the learned potential PET-OMat", "program": "The DFT code, with UPET 0.3.1 and ASE 3.30 for the paths"}, "notes": ["The barrier is the least energy, above the lowest form of one isolated interstitial, at which the hops that were found join into an endless path. The energy to make the interstitial, its binding to other defects, and zero-point motion are left out.", "Within one search, any second potential only recalculates the energies, with no atom moved, and its figures aren't given here.", "The search follows a limited number of forms and hops, and can miss a lower path.", "Fixed settings of the search for hops, unless a run says otherwise: BFGS relaxes the defect's forms to 0.015 eV/Å or for 150 steps, whichever comes first. A band starts with 5 to 9 images between its ends, and has springs of 1 eV/Å² and the improved tangent. FIRE moves it to 0.3 eV/Å or for 25 steps, and then, with its top image climbing and looser limits for the others, to 0.04 eV/Å or for 80 steps. A band that passes a resting place is split there. A top image that hasn't settled is then moved on its own, by BFGS. A hop is given up if its ends relax to other places, if over 0.12 eV/Å is left on its top image, or if an atom jumps over 2.2 Å between images. In a larger cell BFGS relaxes each form and saddle to 0.01 eV/Å or for 110 steps, with a saddle kept from moving along its band. Any band still running 120 minutes into the search is stopped, and so is any relaxation at 180 minutes.", "Fixed settings of DFT's correction of a hop: it takes up to 10 quasi-Newton steps, which start from the potential's force constants and move no atom over 0.2 Å. They end once the next is predicted to change the energy by under 0.02 eV, or 0.06 after the last that is allowed, and that change is added. A saddle whose first forces reach 0.15 eV/Å (rms) is also tested by a step off it, if any step is left.", "The values leave out spin–orbit coupling."], "caution": "Some of these results are doubtful; see the notes after them.", "values": {"barrier_eV": 1.17, "path_crosses_the_crystal": "in all three directions", "hops_calculated_in_DFT": [{"between": "form B and form B", "length_Å": 1.24, "direction": "along ⟨100⟩", "saddle_above_the_lowest_form_eV": 0.82}, {"between": "form B and form B", "length_Å": 1.36, "direction": "along ⟨100⟩", "saddle_above_the_lowest_form_eV": 1.0}, {"between": "form B and form B", "length_Å": 1.31, "direction": "along ⟨110⟩", "saddle_above_the_lowest_form_eV": 1.17}], "energy_above_the_lowest_form_eV": {"form A": 0.0, "form B": 0.39}, "neighbours_of_the_moving_atom": {"at_the_limiting_saddle": "1 C at 1.82 Å and 4 Ta at 1.97 to 2.11 Å", "nearest_other_atom_there": "N at 2.29 Å", "nearest_C_there_had_they_not_moved": "1.64 Å"}, "by_the_learned_potential_alone": {"barrier_without_size_correction_eV": 0.59, "energies_along_the_limiting_hop_without_size_correction_eV": [0.01, 0.05, 0.15, 0.59, 0.49, 0.58, 0.19, 0.06, 0.01], "limiting_hop_bows_by_Å": 0.5}}, "structure": {"cell": {"a": 4.445}, "sites": [["Ta", "1a", 0, 0, 0], ["Ta", "3c", 0, 0.5, 0.5], ["C", "3d", 0.5, 0, 0], ["N", "1b", 0.5, 0.5, 0.5]], "relaxed_in": "r²SCAN", "starting_structure": "an ordered model of a disordered alloy, made by putting other elements into a structure from the Materials Project or the Crystallography Open Database and relaxing it with the learned potential PET-OMat"}, "ground_state": {"method": "r²SCAN", "program": "dft", "energy_above_hull_meV_per_atom": 81, "magnetic_order": "none"}, "notes_on_the_results": {"notes": ["The supercell has 64 atoms and repeats every 8.9 Å, with the crystal's lattice held. The interstitial is neutral, since the crystal is a metal. PET-MAD was tried first, but didn't reach the saddle of a hop that might decide the barrier.", "The potential's own values and the hops' lengths come from structures that the learned potential PET-OMat relaxed and DFT didn't. The potential was trained on PBE.", "As the potential relaxes it in this supercell, without DFT, the interstitial can rest in several forms. Form A is at (0.41, 0.41, 0.41), with 3 Ta at 2.07 Å and 1 N at 1.36 Å. Form B, which is 0.01 eV higher, is at (0.15, 0.15, 0.36), with 1 C at 1.37 Å and 3 Ta at 2.00 Å.", "The barrier isn't corrected for the strain between the defect and its periodic copies, which is often worth 0.1 eV. The potential's correction, from a cell of 256 atoms (15.4 Å), wasn't applied, since the potential is too far from r²SCAN here.", "In the potential, and before any correction for the cell's size, the limiting hop has a resting place on the way, 0.10 eV below the saddle.", "On the potential's interstitial and saddle, r²SCAN found forces of 0.26 eV/Å (rms). Relaxing them in r²SCAN moved atoms by up to 0.09 Å. That took 2 steps for the interstitial and 2 steps for the saddle."]}, "run_times": {"this_property": ["The learned potential PET-MAD, relaxations and nudged elastic bands for an interstitial's hops (65 atoms, at least 4 paths, minima and saddles relaxed again with 257 atoms): 14 min on 16 vCPUs (AMD EPYC).", "The learned potential PET-OMat, relaxations and nudged elastic bands for an interstitial's hops (65 atoms, at least 5 paths, minima and saddles relaxed again with 257 atoms): 7.3 min on 16 vCPUs (AMD EPYC).", "The learned potential PET-OMat, finite-difference Hessian to precondition DFT's steps, 5 runs (65 atoms): 43 to 44 s each on 4 vCPUs (AMD EPYC), summing to 3.6 min.", "r²SCAN single point, 16 runs (65 atoms, 5×5×5 k-mesh): 28 s to 3.0 min each on 16 vCPUs (AMD EPYC), summing to 25 min.", "Together these used 13 vCPU-hours."]}}